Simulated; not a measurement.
{"property": "migration barrier of a dopant or an impurity", "host": "ZnTe", "host_structure": "zinc-blende", "guest": "B", "defect": "interstitial B", "charge": -1, "unpaired_electrons": 0, "choice_of_charge": "A rough first look in r²SCAN tried the charges +3, +1 and −1. This one was taken as the lowest of those over part of the gap. It needn't be the stable one at a given Fermi level.", "definition": "The highest point of the lowest path that was found on which the guest can travel without end in at least one direction, counted from the defect's lowest form (a form is a relaxed local minimum), at a fixed charge and spin. As for diffusion in equilibrium, the path needn't pass through that form, though a guest that starts there has to get out of it first. The guest may take a host atom's site while that atom stays beside it (within 3.3 Å for the lowest form, unless the path has a lower one, and about 4.7 Å on the way, or 0.3 Å more in the larger cell). It leaves out the energy to form the defect, and any trapping at others.", "method": "Plane-wave PAW DFT in our DFT code, on the host's r²SCAN lattice, with the supercell fixed and all atoms free. Forms were relaxed from many starts and joined by climbing-image elastic bands, in r²SCAN at 420 eV, in 64 sites with 2×2×2 k-points. The search then went on from its low forms and hops in 128 sites with one mean-value k-point. In all it took 95 relaxations and 72 bands in r²SCAN. r²SCAN's barrier is from single points on the deciding structures, at 520 eV with 2×2×2 k-points. HSE06's adds to each of those the change from r²SCAN to HSE06 in the 64-site cell, where both relaxed the forms and the bands. HSE06 had no search of its own. The barrier has no spin polarisation. Single points at 420 eV, with the searches' k-points, then tested the lowest form and the highest saddle against r²SCAN's triplet and, if that lay under 2.5 eV above, against a start with opposite spins. Warnings about magnetism can come from those. A charged cell has a uniform background, and no correction, which would nearly cancel in a barrier. There is no zero-point, thermal, spin–orbit or added dispersion term.", "known_errors": "Against measured barriers of interstitials, r²SCAN missed 13 in covalent semiconductors, mostly silicon, by 0.11 eV on average (at worst 0.75 too low); 5 of H, Li and He in TiO₂, SnO₂ and In₂O₃ by 0.42 eV on average (at worst 1.15 too low); and 10 loosely measured ones, most in nitrides, by 0.43 eV on average (at worst 1.15 too low). HSE06 did about as well. None was of a halogen or in HfO₂, ZrO₂ or Al₂O₃, and a measured barrier can include trapping or be along a harder direction. The search can miss a lower form or path. A second one, with other random starts and twice the effort, moved 3 of 97 barriers by over 0.1 eV. VASP, on the same structures, came within 0.02 eV of 18 r²SCAN barriers of closed-shell defects in hosts with a gap, on average, and 0.11 at worst.", "migration_barrier_eV": {"r2SCAN": 0.68, "HSE06": 0.78}, "r2SCAN_barrier_is_for_travel": "in all three dimensions", "directions": {"about": "These are r²SCAN's as relaxed, and those by extent count from form A. Directions and planes are in the conventional cell, and stand for their equivalents, which together may span more dimensions than one path does. All but the lowest had a lighter search, and so are upper bounds.", "r2SCAN_barriers_by_extent_of_travel_eV": {"in all three dimensions": 0.63}}, "path": {"about": "Structures and energies here are r²SCAN's as relaxed, before the final single points, and energies count from form A. A letter stands for all of a form's copies by symmetry, and a hop may be taken either way. Up to five of the lowest forms are listed, with those on the path. Other atoms than those named may lie well off their sites.", "forms": {"A": {"r2SCAN_energy_eV": 0.0, "is": "B between the sites. Nearest to the guest are 2 Zn at 1.99 to 2.06 Å and 2 Te at 2.27 to 2.30 Å."}, "B": {"r2SCAN_energy_eV": 0.06, "is": "B between the sites, with a displaced Te atom 2.2 Å from it. Nearest to the guest are 2 Zn at 1.99 to 2.00 Å and 1 Te at 2.16 Å."}, "C": {"r2SCAN_energy_eV": 0.19, "is": "B between the sites. Nearest to the guest are 3 Zn at 2.01 to 2.24 Å and 2 Te at 2.32 to 2.36 Å."}, "D": {"r2SCAN_energy_eV": 0.33, "is": "B between the sites. Nearest to the guest are 2 Zn at 1.96 to 2.01 Å and 2 Te at 2.31 to 2.37 Å."}, "E": {"r2SCAN_energy_eV": 0.53, "is": "B 0.6 Å from a site of Te, with a displaced Te atom 2.2 Å from it. Nearest to the guest are 3 Zn at 2.04 to 2.25 Å and 1 Te at 2.16 Å."}}, "hops": [{"hop": 1, "between": ["D", "A"], "largest_moves": "Zn by 1.3 Å and B by 0.9 Å", "r2SCAN_energies_along_it_eV": [0.33, 0.35, 0.29, 0.25, 0.25, 0.1, -0.01]}, {"hop": 2, "between": ["B", "D"], "largest_moves": "B by 1.3 Å", "r2SCAN_energies_along_it_eV": [0.05, 0.07, 0.23, 0.39, 0.38]}, {"hop": 3, "between": ["B", "B"], "largest_moves": "B by 1.4 Å, Zn by 1.0 Å and Zn by 1.0 Å", "r2SCAN_energies_along_it_eV": [0.05, 0.21, 0.48, 0.47, 0.63, 0.55, 0.54, 0.42, 0.14, 0.08], "is_the_highest": true}, {"hop": 4, "between": ["B", "B"], "largest_moves": "Te by 1.4 Å", "r2SCAN_energies_along_it_eV": [0.05, 0.11, 0.27, 0.09, 0.05]}, {"hop": 5, "between": ["C", "A"], "largest_moves": "Zn by 1.2 Å", "r2SCAN_energies_along_it_eV": [0.19, 0.22, 0.13, -0.01, -0.05]}, {"hop": 6, "between": ["C", "C"], "largest_moves": "Zn by 1.3 Å and B by 0.9 Å", "r2SCAN_energies_along_it_eV": [0.19, 0.26, 0.42, 0.46, 0.36, 0.19]}], "a_sequence_of_hops_that_repeats": [1, 2, 3, 4, 2, 1, 5, 6, 5], "at_the_highest_saddle": "Nearest to the guest are 3 Zn at 2.02 to 2.07 Å and 1 Te at 2.16 Å."}, "r2SCAN_as_relaxed_by_sites_in_the_supercell_eV": {"64": 0.67, "128": 0.63, "64, for the larger cell's form and saddle": 0.67}, "structures": {"about": "The cells are the host's r²SCAN ones. The atoms are those within 4.5 Å of the guest, in Å from it, as r²SCAN relaxed them. The saddle needn't lie beside the lowest form.", "space_group": "F-43m (216)", "conventional_cell_ang": [[6.114, 0.0, 0.0], [0.0, 6.114, 0.0], [0.0, 0.0, 6.114]], "supercell_ang": [[0.0, 12.227, 12.227], [12.227, 0.0, 12.227], [12.227, 12.227, 0.0]], "lowest_form": ["B 0.00 0.00 0.00", "Zn -0.39 -0.43 -1.91", "Zn 1.47 1.42 -0.27", "Te -1.89 0.93 0.84", "Te 0.98 -1.93 0.77", "Zn -0.47 2.65 2.24", "Te 1.32 1.19 -3.04", "Zn 2.71 -0.54 2.20", "Te 1.09 1.01 3.66", "Te -2.07 -2.17 -2.77", "Te 1.03 3.98 0.54", "Zn -3.54 -0.62 2.14", "Te 4.04 0.97 0.51", "Zn -3.35 2.37 -0.93", "Zn -0.53 -3.61 2.12", "Zn 2.45 -3.42 -0.97"], "highest_saddle": ["B 0.00 0.00 0.00", "Zn 1.14 -1.03 -1.32", "Zn -1.38 -1.36 0.66", "Zn 1.39 1.39 0.65", "Te -1.41 1.52 0.59", "Te 2.66 -2.61 0.05", "Zn -2.35 2.40 -1.70", "Te -0.55 -2.44 2.97", "Te -0.49 -2.41 -3.02", "Te 2.49 0.59 2.96", "Te 2.48 0.55 -3.05", "Te -3.61 -2.46 -0.09", "Te 2.49 3.63 -0.09", "Zn 1.02 -4.03 1.56", "Zn 4.09 -0.97 1.56"]}, "warnings_in_any_run_including_those_set_aside": {"cutoff_below_recommended": "The cutoff of 420 eV is below the recommended 500 eV.", "neb_end_point": "The last end point has a residual force of 0.164 eV/Å, so the barrier from this end point is underestimated.", "lost_moment": "An atom or the cell lost its initial magnetic moment."}, "run_times": ["a first look at one charge, with several r²SCAN relaxations side by side, in our DFT code (65 atoms): 1,715 s on 16 vCPUs (AMD EPYC).", "a stretch of the search, which is many r²SCAN relaxations and elastic bands, in our DFT code, 9 runs (65 to 129 atoms): 659 to 7,008 s each on 16 vCPUs (AMD EPYC).", "r²SCAN single point, in our DFT code, 2 runs (65 atoms): 75 to 96 s each on 16 vCPUs (AMD EPYC).", "r²SCAN single point, at the higher cutoff and on the finer mesh, in our DFT code, 6 runs (129 atoms): 249 to 287 s each on 16 vCPUs (AMD EPYC).", "relaxations in r²SCAN and then in HSE06, in our DFT code, 3 runs (65 atoms): 452 to 489 s each on 16 vCPUs (AMD EPYC).", "elastic bands in r²SCAN and then in HSE06, with their ends' relaxations, in our DFT code, 3 runs (65 atoms): 1,212 to 1,603 s each on 32 vCPUs (AMD EPYC, Intel Xeon).", "HSE06 single point, in our DFT code (65 atoms): 326 s on 16 vCPUs (AMD EPYC).", "r²SCAN single points that test a closed shell against spin-polarised states, in our DFT code (129 atoms): 403 s on 16 vCPUs (AMD EPYC).", "r²SCAN and HSE06 single points that test a closed shell against spin-polarised states, in our DFT code, 2 runs (65 atoms): 2,037 to 2,170 s each on 16 vCPUs (AMD EPYC)."]}